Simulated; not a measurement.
{"formula": "Gd3Ga5O12", "space_group": "Ia-3d", "property": "the gap and the moments in a hybrid functional", "method": {"name": "a hybrid functional, starting from the crystal as relaxed in r²SCAN", "program": "dft", "settings": {"hybrid": "r2SCANh"}, "run_in": "r²SCANh", "as_run": ["The DFT code calculated the crystal as relaxed in r²SCAN, with no atom moved and in its magnetic order, in r²SCANh, which has 10% exact exchange at every range, with the rest of exchange and correlation from r²SCAN."], "in_general": "Bands and any moments are made self-consistent in the hybrid from the ground state's magnetic order, with atoms held and without spin–orbit coupling. The less a crystal screens, the more exact exchange it needs. In our tests against 125 nonmagnetic solids' measured gaps, HSE06 was mostly nearer where PBE0 gave under 5 eV, which averaged 0.5 too wide. PBE0 was nearer above. Beyond 6.5 eV both fell short. The DFT code gives the levels and the moments, and our own scripts find the band edges among them."}, "notes": ["The DFT code calculated the crystal as relaxed in r²SCAN, with no atom moved and in its magnetic order, in r²SCANh, which has 10% exact exchange at every range, with the rest of exchange and correlation from r²SCAN."], "structure": {"cell": {"a": 12.376}, "sites": [["Gd", "24c", 0.125, 0, 0.25], ["Ga", "16a", 0, 0, 0], ["Ga", "24d", 0.375, 0, 0.25], ["O", "96h", 0.0287, 0.0539, 0.6493]], "relaxed_in": "r²SCAN", "starting_structure": "a measured one from the Crystallography Open Database"}, "values": {"band_gap_by_r²SCANh_in_eV": 4.95}, "notes_on_the_results": {"notes": ["Band gap (r²SCANh): 4.95 eV, direct, at Γ. r²SCAN's own gap is 4.05 eV, and direct.", "Moments in r²SCANh: Gd 6.90 (6.88 before) μB, with a net moment of 0.00 μB per formula unit."]}, "run_times": {"this_calculation": ["r²SCANh single point with band energies (80 atoms, 2×2×2 k-mesh, bands at 1 k-point, spin-polarised): 15 min on 32 vCPUs (AMD EPYC)."]}}